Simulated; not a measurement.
{"formula": "LiBiIn2O6", "space_group": "R3", "property": "relaxed structure and formation energy", "method": {"name": "r²SCAN", "program": "dft", "known_error": "On oxides and halides in our tests, it missed measured formation enthalpies by 0.07 eV per atom and volumes by 1% on average. Its competing phases and elements may have used any of our builds. Put on one zero, their energies agreed within 0.13 meV per atom in nine of ten, but about one magnetic run in fifty ended in another state."}, "notes": ["A learned potential took the relaxation's first steps, and DFT finished it. No distortion of lower symmetry was looked for, except any that an order of spins or orbitals brings, so the crystal may be unstable against one.", "The values with spin–orbit coupling rest on a further run, with no atom moved. All the others leave it out. In our tests on four compounds of Pb, formation energies lay 0.12 eV per atom below measured enthalpies on average without the coupling, and 0.03 below with it.", "The hull is built from a list of measured and predicted phases of these elements, in the same method. Most of those were relaxed by a learned potential and then loosely by DFT, which in a few left the potential's cell as it was.", "Without spin–orbit coupling, which lowers free atoms of Tl, Pb, Bi and Po, the cohesive energy is too high.", "A label such as In1 counts that element's sites, in the structure's order.", "The formation energy is relative to bcc Li, rhombohedral Bi, tetragonal In and O₂ molecules.", "Our list of phases has no other structure of this formula, so none was compared.", "The gap of an oxide of Zn, Cd, In or tetravalent Sn in r²SCAN is often half the real one."], "structure": {"cell": {"a": 5.458, "c": 14.663}, "sites": [["Li", "3a", 0, 0, 0], ["Bi", "3a", 0, 0, 0.4783], ["In", "3a", 0, 0, 0.2719], ["In", "3a", 0, 0, 0.7736], ["O", "9b", 0.0011, 0.7075, 0.3804], ["O", "9b", 0.0307, 0.3539, 0.5428]], "relaxed_in": "r²SCAN", "before_relaxation": {"source": "a calculated one from the Alexandria database", "space_group": "R3", "cell": {"a": 5.538, "c": 14.89}, "sites": [["Li", "3a", 0, 0, 0], ["Bi", "3a", 0, 0, 0.4795], ["In", "3a", 0, 0, 0.2733], ["In", "3a", 0, 0, 0.7749], ["O", "9b", 0.0018, 0.7073, 0.3815], ["O", "9b", 0.0322, 0.3564, 0.5448]]}}, "values": {"formation_energy_eV_per_atom": -1.56, "energy_above_hull_meV_per_atom": 36, "cohesive_energy_eV_per_atom": 4.13, "band_gap_eV": 1.51, "gap_is_direct": false, "least_direct_gap_eV": 1.55, "density_g_per_cm3": 7.13, "volume_Å3_per_atom": 12.61, "magnetic_order": "none", "formation_energy_with_spin_orbit_eV_per_atom": -1.514, "band_gap_with_spin_orbit_eV": 1.53, "least_direct_gap_with_spin_orbit_eV": 1.57, "dimensions_of_bonding": 3, "is_polar": true, "nearest_neighbours_Å": {"Li–O": 2.06, "Bi–O": 2.08, "In–O": 2.12}, "neighbours": {"Li": "6 O (3 at 2.06 and 3 at 2.47 Å) [LiO₆ octahedron, uneven bonds, angles 72 to 109°]", "Bi": "6 O (3 at 2.08 and 3 at 2.15 Å) [BiO₆ octahedron, angles 80 to 101°]", "In1": "6 O (3 at 2.14 and 3 at 2.26 Å) [InO₆ octahedron, angles 76 to 103°]", "In2": "6 O (3 at 2.12 and 3 at 2.26 Å) [InO₆ octahedron, angles 80 to 104°]", "O1": "1 Li at 2.06 Å, 2 In at 2.12 and 2.26 Å and 1 Bi at 2.15 Å", "O2": "1 Bi at 2.08 Å, 2 In at 2.14 and 2.26 Å and 1 Li at 2.47 Å"}, "shortest_distances_of_other_pairs_Å": {"Bi–In": 3.03, "Li–In": 3.28, "Li–Bi": 3.8, "In–In": 3.97}, "lowest_mixture_of_other_formulas": [{"formula": "In2O3", "space_group": "Ia-3", "share_of_atoms": 0.5, "formation_energy_eV_per_atom": -1.851, "structure_is_from": "the Materials Project"}, {"formula": "LiBiO3", "space_group": "Pccn", "share_of_atoms": 0.5, "formation_energy_eV_per_atom": -1.342, "structure_is_from": "the Materials Project"}], "energy_above_that_mixture_meV_per_atom": 36}, "notes_on_the_results": {"notes": ["Through its 6 O, Li shares a face with 1 In, edges with 3 In, and corners with 6 Bi and 3 In. Through its 6 O, Bi shares a face with 1 In, edges with 3 In, and corners with 6 Li and 3 In. Through its 6 O, In1 shares a face with 1 Bi, edges with 3 Li, and corners with 3 Bi and 6 In (In–O–In 129 to 132°). Through its 6 O, In2 shares a face with 1 Li, edges with 3 Bi, and corners with 3 Li and 6 In (In–O–In 129 to 132°).", "No moments survive from a start with parallel spins.", "The band gap is indirect, from a point near k = (0, 0, 0.43) to Γ. At their nearest, the two edges' k-points lie 0.18 Å⁻¹ apart. The least direct gap lies at Γ. Here k is in the reciprocal axes of the conventional cell."]}, "run_times": {"relaxation_and_ground_state": ["The learned potential PET-MAD, first guess at the structure, which DFT may not use (10 atoms): 11 s on 4 vCPUs (AMD EPYC).", "r²SCAN single point, 3 runs (10 atoms): from 7 s (4×4×4 k-mesh) to 22 s (7×7×7 k-mesh) on 4 vCPUs (Intel Xeon), summing to 46 s.", "r²SCAN relaxation (10 atoms, 98 k-points, 5 steps): 20 s on 4 vCPUs (Intel Xeon).", "r²SCAN single point with band energies, 2 runs (10 atoms, 98 k-points): 16 s (bands at 31 k-points) and 25 s (bands at 89 k-points) on 4 vCPUs (Intel Xeon).", "r²SCAN+SOC single point with band energies (10 atoms, 4×4×4 k-mesh, bands at 9 k-points): 24 s on 4 vCPUs (Intel Xeon).", "Together these used 9.5 vCPU-minutes."]}}